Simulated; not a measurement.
{"formula": "Lu5Ge3", "space_group": "P6_3/mcm", "property": "an error bar on a formation energy", "method": {"name": "BEEF-vdW's ensemble, starting from the crystal as relaxed in r²SCAN", "program": "VASP 6.6.1", "settings": {"compare": "elements"}, "run_in": "BEEF-vdW", "as_run": ["Energies in BEEF-vdW, by VASP. Each spread is one standard deviation over its ensemble of functionals, with the structures and densities held.", "The crystal was relaxed again in BEEF-vdW, and its volume grew by 1.8%."], "by_quantity": ["formation energy: BEEF-vdW, with its ensemble's spread"], "in_general": "The crystal, its elements and competing phases are relaxed in BEEF-vdW, which has an ensemble of variants (Wellendorff et al., 2012). All variants are GGAs with the same dispersion, so their spread misses shared errors. Of our 124 nonmagnetic compounds, 65% had a measured enthalpy within one spread. BEEF-vdW's formation enthalpies averaged 0.18 eV per atom too shallow for insulators, 0.12 for carbides, nitrides and borides, and about right for intermetallics. VASP gives the energies, their parts, forces and stresses, and ASE makes the ensemble's members from the parts. Our own scripts step the structures to their minima, take differences between phases, and work out the members' spread and shares."}, "notes": ["Energies in BEEF-vdW, by VASP. Each spread is one standard deviation over its ensemble of functionals, with the structures and densities held.", "It wasn't set against any competing phase."], "values": {"formation_energy_in_BEEF-vdW_in_eV_per_atom": -0.736, "spread_of_the_formation_energy_over_BEEF-vdW's_ensemble_in_eV_per_atom": 0.111}, "structure": {"cell": {"a": 8.242, "c": 6.189}, "sites": [["Lu", "4d", "1/3", "2/3", 0], ["Lu", "6g", 0.2412, 0, 0.25], ["Ge", "6g", 0.6065, 0, 0.25]], "relaxed_in": "r²SCAN", "starting_structure": "a calculated one from the Materials Project"}, "notes_on_the_results": {"notes": ["The crystal was relaxed again in BEEF-vdW, and its volume grew by 1.8%.", "Formation energy: −0.736 eV per atom, with a spread of 0.111, from hcp Lu (space group P6_3/mmc) and Ge (space group Fd-3m)."], "on_the_method": {"uncertainty_of_the_calculation": {"formation energy": "0.11 eV per atom"}}}, "run_times": {"this_calculation": ["VASP, BEEF-vdW single point, 2 runs (16 atoms): 53 s (3×3×3 k-mesh, light settings) and 4.1 min (175 k-points) on 32 vCPUs (AMD EPYC).", "The learned potential PET-OMat, finite-difference Hessian to precondition DFT's relaxation, 2 runs (16 atoms): 7 to 15 s each on 4 vCPUs (AMD EPYC).", "VASP, BEEF-vdW relaxation, 2 runs (16 atoms): 8.9 min (175 k-points, 5 steps) and 14 min (80 k-points, 9 steps) on 32 vCPUs.", "VASP, BEEF-vdW single point with its error ensemble (16 atoms, 175 k-points): 2.1 min on 32 vCPUs (Intel Xeon).", "VASP, BEEF-vdW single point with its error ensemble, 2 runs (2 atoms): 20 s (13×13×13 k-mesh) and 73 s (2,250 k-points) on 16 vCPUs (AMD EPYC).", "Together these used 16 vCPU-hours."]}}